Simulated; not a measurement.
{"property": "hyperfine couplings of a paramagnetic defect, as ESR and ENDOR would see them", "host": "β-Si₃N₄", "formula": "Si3N4", "defect": "Se on a site of N", "symbol": "Se_N", "charge": 2, "spin_S": "1/2", "lies_on": "site 1 of N's 2 kinds (3 Si at a mean 1.73 Å in the crystal)", "method": "Every coupling is calculated by DFT, and not measured, in the plane-wave PAW program VASP 6.6.1 (a patched build), with the tensors as in Szász, Hornos, Marsman and Gali (Phys. Rev. B 88, 075202). Each is under its method's name: the screened hybrid HSE06; DD-PBE0, an unscreened hybrid with a share of 1/ε∞ = 0.248 of exact exchange (with ε∞ from r²SCAN in our DFT code); the meta-GGA r²SCAN; or the GGA PBEsol. With less exact exchange a trapped carrier tends to spread further. The cell has 168 sites, on r²SCAN's lattice from our DFT code, with the Γ point alone, a cutoff of 400 eV and the PAW files N, Se_GW and Si_GW. The starting structure and the spin came from an earlier search over sites, shapes and spins, in r²SCAN and HSE06 in our DFT code. HSE06 relaxed it at that spin, aiming at forces under 0.05 eV/Å. Each method was then made self-consistent at that one structure and spin, from HSE06's orbitals. The contact term includes VASP's perturbative term for the core's polarisation at N, which VASP finds with a GGA's potential in every method. It leaves out the frozen core's polarisation at Se and Si. The calculation is scalar-relativistic, with no spin–orbit coupling, and so has no g shift and no orbital term. It has no vibrations either. Nuclear spins, moments and abundances are from EasySpin's table, after Stone (IAEA INDC(NDS)-0658 and 0650).", "lab_check": "For nuclei other than transition-metal guests' own, the method passed its check against 73 measured couplings of 45 centres: HSE06's median error in a coupling's size was 7%, with 65 within 30%. DD-PBE0's was 7%, r²SCAN's 10% and PBEsol's 19%. HSE06's median error in 16 measured quadrupole couplings' sizes was 8%, and 58 of 71 centres had the point group of their source's model. Signs weren't checked, and many of the measured values were read from abstracts or from others' tables. Another 8 measured centres have no finished calculation.", "known_error": "In tests in HSE06 on a few centres, the largest coupling of the atom with the most spin changed by up to 7% in a cell twice as large (5 centres, in SiC, AlN, Si₃N₄ and HfO₂), by up to 3% with a higher cutoff and finer grids (9 centres), and by under 1% when relaxed further (10). In the first two of those tests, weaker couplings changed by up to 11% and 6%. All of those were at the Γ point. For five more centres in smaller cells of InGaZnO₄, In₂O₃ and ZnO, three of them at a mean-value point, the higher cutoff and finer grids changed none by over 4%. In narrower gaps the spin reaches further, and the errors are larger: for Se⁺ in Si, in PBEsol, 512 sites on a mesh changed the nearest Si's coupling by about 20%, and a weaker one by over a factor of two. Each PAW file was tested on a few small radicals or free ions, against all-electron X2C in PySCF in the same functional, with the coupling's operator by our own code. Each isotope below has VASP's error in a for the worst test with s-like spin, and for the worst with pure p or d spin, whose a comes from polarisation alone, where there was such a test. Those errors are percentages of the all-electron HSE06 value, and a positive one lies on the side away from zero. With p or d spin, much of r²SCAN's and PBEsol's difference from HSE06 in a is this error in the core's treatment, so b and the atoms' spins compare the functionals more fairly. The field gradients weren't tested in that way. Quadrupole couplings of B, Zn, Ga, Ge and In may be somewhat off. Searching 47 defects again, with three times the random moves, found a state that was over 0.1 eV lower at 5 of their 154 stable charges (3%), all in oxides.", "definitions": "Couplings are for H = S·A·I, with the state's whole spin S, and include the sign of the isotope's magnetic moment. The isotropic part a is the contact term. The axial part b is half of the dipolar principal value of largest size, so an axial tensor has a + 2b along its axis and a − b across it. At g = 2, 28.0 MHz splits a line by 1 mT. Vzz is the electric field gradient's principal value of largest size, and η is |Vxx − Vyy|/|Vzz|. In the methods other than HSE06, b and Vzz are from the principal values whose axes lie nearest to HSE06's. An atom's spin is the net spin, in electrons, of all the space that is nearer to it than to any other atom, so a vacancy's is shared among its neighbours. The parts by angular momentum are those within its PAW sphere, which misses much of a diffuse orbital and can take in some of a neighbour's. Places are in Å from the defect's middle. They and the axes are in the Cartesian frame of the primitive cell below. A small v is a vacancy.", "structure_in_HSE06": {"in_words": "One Se lies on a 3-fold site of N, with 3 Si at 2.25 Å and 2 N at 2.74 to 2.75 Å.", "atoms_as_element_x_y_z_spin": ["Se 0.00 0.00 0.00 0.53", "Si 2.05 0.92 -0.01 0.00", "Si -0.23 -2.24 -0.01 0.00", "Si -1.82 1.31 -0.01 0.00"]}, "spin_on_all_atoms_by_element": {"HSE06": {"N": 0.46, "Se": 0.53, "Si": 0.0}, "DD-PBE0": {"N": 0.46, "Se": 0.53, "Si": 0.01}, "r²SCAN": {"N": 0.51, "Se": 0.49, "Si": 0.0}, "PBEsol": {"N": 0.52, "Se": 0.45, "Si": 0.03}}, "isotopes": {"⁷⁷Se": {"I": "1/2", "γ/2π_MHz/T": 8.157, "natural_abundance_percent": 7.63, "tests_on_radicals": {"with s-like spin": {"all_electron_a_in_HSE06_MHz": 1098, "VASP's_error_percent": {"HSE06": 2, "r²SCAN": -3, "PBEsol": 5}}, "with pure p spin": {"all_electron_a_in_HSE06_MHz": -26.3, "VASP's_error_percent": {"HSE06": 36, "r²SCAN": 220, "PBEsol": -86}}, "VASP's_error_in_b_in_HSE06_percent": 2}}, "¹⁴N": {"I": "1", "γ/2π_MHz/T": 3.078, "Q_barn": 0.02044, "natural_abundance_percent": 99.632, "tests_on_radicals": {"with s-like spin": {"all_electron_a_in_HSE06_MHz": 127, "VASP's_error_percent": {"HSE06": 2, "r²SCAN": 13, "PBEsol": 5}}, "with pure p spin": {"all_electron_a_in_HSE06_MHz": 26.2, "VASP's_error_percent": {"HSE06": 6, "r²SCAN": 67, "PBEsol": 22}}, "VASP's_error_in_b_in_HSE06_percent": 3}}, "²⁹Si": {"I": "1/2", "γ/2π_MHz/T": -8.465, "natural_abundance_percent": 4.6832, "tests_on_radicals": {"with s-like spin": {"all_electron_a_in_HSE06_MHz": -416, "VASP's_error_percent": {"HSE06": 1, "r²SCAN": -5, "PBEsol": 2}}, "with pure p spin": {"all_electron_a_in_HSE06_MHz": -145, "VASP's_error_percent": {"HSE06": 3, "r²SCAN": -15, "PBEsol": 8}}, "VASP's_error_in_b_in_HSE06_percent": -1}}}, "about_the_shells": "No symmetry was imposed on the runs. The approximate point group has those of the crystal's operations that keep the nearby atoms within 0.07 Å (0.2 Å in a flexible network, if its bonds match), and the main spins and their couplings within 15%, in HSE06 or on a mesh if one was run. Spins and tensors are averaged over it, since the supercell and its k-point often have less symmetry than the defect. Where they split like nuclei by more than that, the group found is too low. A shell is the nuclei of one element that lie about as far from the defect's middle and whose principal values match within about 5% of the largest, by symmetry or by chance. Its values are their mean, and its place, neighbours and axis are those of one of them. Only the defect's own atoms, those with the most spin and the most strongly coupled are given, and none that lies nearly as close to the defect's image in the next cell. The values are for one frozen structure, whose spin can be gathered on fewer atoms than ESR finds. A real centre that hops or tunnels between like distortions shows their average, and one on another of the host's sites may differ.", "approximate_point_group": "C3h", "shells": [{"nucleus": "⁷⁷Se", "count": 1, "role": "the defect's own and the one with the most spin in HSE06", "place_Å": "0.00 0.00 0.00", "neighbours": "3 Si at 2.25 Å", "spin_on_each_atom": {"HSE06": 0.531, "DD-PBE0": 0.533, "r²SCAN": 0.493, "PBEsol": 0.449}, "spin_in_its_sphere_in_HSE06": {"s": 0.012, "p": 0.396, "d": -0.002}, "isotropic_a_MHz": {"HSE06": 148, "DD-PBE0": 130, "r²SCAN": 174, "PBEsol": 75.9}, "axial_b_MHz": {"HSE06": 332, "DD-PBE0": 333, "r²SCAN": 310, "PBEsol": 281}, "principal_values_in_HSE06_MHz": [811, -184, -184], "axis_of_b_in_HSE06": "0.00 0.00 1.00"}, {"nucleus": "¹⁴N", "count": 2, "place_Å": "0.00 0.00 -2.75", "from_the_nearest_atom_with_the_most_spin_Å": 2.75, "neighbours": "3 Si at 1.78 Å", "spin_on_each_atom": {"HSE06": 0.185, "DD-PBE0": 0.184, "r²SCAN": 0.189, "PBEsol": 0.18}, "spin_in_its_sphere_in_HSE06": {"s": 0.009, "p": 0.132}, "isotropic_a_MHz": {"HSE06": 19.9, "DD-PBE0": 19.9, "r²SCAN": 23.3, "PBEsol": 14.6}, "core's_part_of_a_in_HSE06_MHz": -9.96, "axial_b_MHz": {"HSE06": 10.1, "DD-PBE0": 10.0, "r²SCAN": 10.3, "PBEsol": 9.3}, "principal_values_in_HSE06_MHz": [40.0, 9.86, 9.86], "axis_of_b_in_HSE06": "0.00 0.00 1.00", "quadrupole_coupling_eQVzz/h_MHz": {"HSE06": -0.98, "DD-PBE0": -1.0, "r²SCAN": -0.98, "PBEsol": -0.94}, "η_in_HSE06": 0.0}, {"nucleus": "²⁹Si", "count": 3, "place_Å": "-0.23 -2.24 -0.01", "from_the_nearest_atom_with_the_most_spin_Å": 2.25, "neighbours": "3 N at 1.68 to 1.69 Å and 1 Se at 2.25 Å", "spin_on_each_atom": {"HSE06": 0.001, "DD-PBE0": 0.001, "r²SCAN": 0.0, "PBEsol": 0.004}, "spin_in_its_sphere_in_HSE06": {"s": -0.001, "p": -0.004, "d": 0.001}, "isotropic_a_MHz": {"HSE06": 9.15, "DD-PBE0": 9.16, "r²SCAN": 8.9, "PBEsol": 6.31}, "axial_b_MHz": {"HSE06": 0.47, "DD-PBE0": 0.46, "r²SCAN": 0.51, "PBEsol": 0.24}, "principal_values_in_HSE06_MHz": [10.1, 8.83, 8.54], "axis_of_b_in_HSE06": "-0.10 1.00 0.00"}, {"nucleus": "²⁹Si", "count": 6, "place_Å": "-0.20 -1.76 -2.90", "from_the_nearest_atom_with_the_most_spin_Å": 3.39, "neighbours": "4 N at 1.72 to 1.78 Å", "spin_on_each_atom": {"HSE06": 0.0, "DD-PBE0": 0.0, "r²SCAN": 0.001, "PBEsol": 0.002}, "spin_in_its_sphere_in_HSE06": {"s": -0.001, "p": -0.001, "d": 0.001}, "isotropic_a_MHz": {"HSE06": 6.36, "DD-PBE0": 6.35, "r²SCAN": 6.9, "PBEsol": 5.35}, "axial_b_MHz": {"HSE06": -0.46, "DD-PBE0": -0.46, "r²SCAN": -0.48, "PBEsol": -0.46}, "principal_values_in_HSE06_MHz": [6.97, 6.66, 5.45], "axis_of_b_in_HSE06": "-0.16 0.34 0.92"}, {"nucleus": "¹⁴N", "count": 2, "place_Å": "0.00 0.00 -5.76", "from_the_nearest_atom_with_the_most_spin_Å": 5.76, "neighbours": "3 Si at 1.73 Å", "spin_on_each_atom": {"HSE06": 0.012, "DD-PBE0": 0.012, "r²SCAN": 0.016, "PBEsol": 0.018}, "spin_in_its_sphere_in_HSE06": {"p": 0.009}, "isotropic_a_MHz": {"HSE06": 0.73, "DD-PBE0": 0.72, "r²SCAN": 1.2, "PBEsol": 0.61}, "core's_part_of_a_in_HSE06_MHz": -0.66, "axial_b_MHz": {"HSE06": 0.72, "DD-PBE0": 0.7, "r²SCAN": 0.93, "PBEsol": 0.97}, "principal_values_in_HSE06_MHz": [2.17, 0.02, 0.02], "axis_of_b_in_HSE06": "0.00 0.00 1.00", "quadrupole_coupling_eQVzz/h_MHz": {"HSE06": -2.1, "DD-PBE0": -2.11, "r²SCAN": -2.04, "PBEsol": -1.89}, "η_in_HSE06": 0.0}, {"nucleus": "²⁹Si", "count": 6, "place_Å": "4.11 -0.52 1.47", "from_the_nearest_atom_with_the_most_spin_Å": 4.4, "neighbours": "4 N at 1.72 to 1.74 Å", "spin_on_each_atom": {"HSE06": 0.0, "DD-PBE0": 0.0, "r²SCAN": 0.0, "PBEsol": 0.0}, "isotropic_a_MHz": {"HSE06": 0.49, "DD-PBE0": 0.49, "r²SCAN": 0.52, "PBEsol": 0.42}, "axial_b_MHz": {"HSE06": -0.13, "DD-PBE0": -0.13, "r²SCAN": -0.12, "PBEsol": -0.12}, "principal_values_in_HSE06_MHz": [0.67, 0.58, 0.23], "axis_of_b_in_HSE06": "0.98 -0.17 0.07"}], "agreement_between_methods": {"about": "Each is against HSE06. The overlap is 1 − Σ|s − s′|/Σ(|s| + |s′|) over all atoms, and is 1 where their spins are the same. The counts and the mean are over the shells above that have a principal value of 5 MHz or more in HSE06, and the mean is of the changes' sizes, in the principal value whose axis lies nearest to that of HSE06's largest. DD-PBE0 has nearly HSE06's share of exact exchange in this host, so their agreement is little test.", "DD-PBE0": {"overlap_of_the_atoms'_spins": 1.0, "shells_with_the_same_sign_of_a": "4 of 4", "same_strongest_shell": true, "mean_change_in_the_largest_principal_value_percent": 1}, "r²SCAN": {"overlap_of_the_atoms'_spins": 0.96, "shells_with_the_same_sign_of_a": "4 of 4", "same_strongest_shell": true, "mean_change_in_the_largest_principal_value_percent": 5}, "PBEsol": {"overlap_of_the_atoms'_spins": 0.91, "shells_with_the_same_sign_of_a": "4 of 4", "same_strongest_shell": true, "mean_change_in_the_largest_principal_value_percent": 21}}, "host_crystal": {"space_group": "P6_3/m", "primitive_cell_Å": ["0.0000 0.0000 -2.9061", "3.8027 -6.5865 0.0000", "-7.6055 0.0000 0.0000"], "supercell_matrix": [[0, 2, 1], [0, 1, -1], [-4, -1, 0]], "nearest_image_Å": 13.2}, "run_times": ["a rough start in PBEsol or PBEsol+U, an HSE06 relaxation, and the couplings in HSE06 and then in the three other methods, in VASP (168 atoms): 2,100 s on 16 vCPUs (AMD EPYC)."]}